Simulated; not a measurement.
{"formula": "Sc5SeS5", "space_group": "C2/m", "property": "surface energy and work function", "of": {"face": "(0 1 0)", "termination": "Sc5SeS5, with Sc5SeS5 at 2.62 Å beneath it as cut"}, "method": {"name": "r²SCAN on a slab", "program": "dft", "known_error": "In our r²SCAN tests, work functions were 0.2 eV too low on average and up to 0.7 (37 faces of 16 crystals), and five elements' mean surface energies within 21% of measurement; compounds' are untested."}, "notes": ["The surface stress is rough: in our test on one face of a metal, it went from 0.8 to 1.9 N/m with the mesh and the thickness.", "The cut breaks 9.7 Sc–S (2.63 Å) and 2.4 Sc–Se (2.62 Å) bonds per nm², for the two new faces together.", "The slab is bare and stoichiometric. A learned potential (PET-OMat) chose its cut and starting positions, from which r²SCAN relaxed it. A reconstruction may have been missed, and no other thickness was tried."], "values": {"surface_energy_J_per_m2": 0.52, "work_function_eV": 3.15, "tensile_surface_stress_averaged_over_directions_N_per_m": 1.4, "outer_atoms_move_out_from_slab_middle_A": {"Se": 0.28, "S": {"least": 0.04, "greatest": 0.25}, "Sc": {"least": -0.24, "greatest": -0.11}}}, "structure": {"cell": {"a": 11.686, "b": 5.246, "c": 7.414, "beta": 108.2}, "sites": [["Sc", "2a", 0, 0, 0], ["Sc", "4i", 0.3315, 0, 0.6529], ["Sc", "4i", 0.3368, 0, 0.1813], ["Se", "2b", 0, 0.5, 0], ["S", "2d", 0, 0.5, 0.5], ["S", "4i", 0.1654, 0, 0.3316], ["S", "4i", 0.1722, 0, 0.8412]], "relaxed_in": "r²SCAN", "starting_structure": "a calculated one from the Alexandria database", "slab": {"atoms": 44, "thickness_A": 10.5, "surface_cell": {"a": 7.41, "b": 11.69, "gamma": 71.8}}}, "ground_state": {"method": "r²SCAN", "program": "dft", "energy_above_hull_meV_per_atom": 42, "magnetic_order": "none"}, "run_times": {"this_property": ["The learned potential PET-OMat, first guess at the structure, which DFT may not use (11 atoms): 6 s on 4 vCPUs (Intel Xeon).", "The learned potential PET-OMat, screening and relaxations of candidate slabs, 3 runs (at most 112 atoms): from 26 s (1 face) to 3.3 min (15 faces) on 16 vCPUs, summing to 4.4 min.", "r²SCAN relaxation in a fixed cell, 3 runs (cell with vacuum): from 26 s (22 atoms, 49 k-points, 5 steps) to 65 s (44 atoms, 24 k-points, 5 steps) on 16 vCPUs, summing to 2.0 min.", "r²SCAN relaxation in a fixed cell (22 atoms, 49 k-points, cell with vacuum, 5 steps): 1.8 min on 4 vCPUs (Intel Xeon 6975P-C).", "r²SCAN single point, 4 runs: from 77 s (22 atoms, 121 k-points, cell with vacuum) to 5.2 min (11 atoms, 1,573 k-points) on 4 vCPUs, summing to 10 min.", "r²SCAN single point, 4 runs: from 30 s (22 atoms, 121 k-points, cell with vacuum) to 74 s (44 atoms, 54 k-points, cell with vacuum) on 16 vCPUs, summing to 3.3 min.", "Together these used 3.4 vCPU-hours.", "These runs were for 4 cuts of its faces together."]}}